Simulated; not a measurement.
{"formula": "BaAg2CuF8", "space_group": "I-4", "property": "magnetic moments under pressure", "method": {"name": "r²SCAN, from cells of slightly less and more volume with the shape and atoms relaxed, at 0 K", "program": "dft", "known_error": "In our tests of r²SCAN on three strongly magnetic metals, the net moment's fall with pressure was within 12% of the measured one in two of them, but three times too small in YFe₂, and in 29 crystals whose d ln m/d ln V was 1 or more, another meta-GGA found no magnetic order in half, and typically differed by a factor of two in the rest."}, "notes": ["The remaining notes are on the crystal's structure and ground state.", "Without a U, r²SCAN can turn an insulating oxide or halide with moments into a metal.", "r²SCAN can give a metal moments that are too large, or that the real one lacks, and can choose the wrong order."], "caution": "The crystal's structure or ground state is in some doubt; see the notes after the results.", "values": {"log_moment_slope_with_log_volume": 0.26, "hydrostatic_bulk_modulus_GPa": 60.0}, "structure": {"cell": {"a": 5.967, "c": 9.399}, "sites": [["Ag", "2a", 0, 0, 0], ["Ag", "2c", 0, 0.5, 0.25], ["Ba", "2b", 0, 0, 0.5], ["Cu", "2d", 0, 0.5, 0.75], ["F", "8g", 0.0723, 0.3162, 0.0092], ["F", "8g", 0.1389, 0.2141, 0.733]], "relaxed_in": "r²SCAN", "starting_structure": "a calculated one from the Alexandria database"}, "ground_state": {"method": "r²SCAN", "program": "dft", "energy_above_hull_meV_per_atom": 93, "magnetic_order": "ferromagnetic", "kind_of_order_is_decided_in_this_method": false}, "notes_on_the_results": {"notes": ["With 2% less and more volume (steps of 0.02 in ln V), and the shape and atoms relaxed, in the same magnetic order, the pressure changes by +1.27 and −1.13 GPa, which is a bulk modulus of 60.0 GPa. Each 1% of volume changes a by 0.21% and c by 0.58%.", "The integral of the spin density's size, which is 0.09 μB per atom, changes by −0.54% when squeezed and by +0.48% when stretched, so d ln m/d ln V is 0.26. The net moment changes by −0.003 and +0.004 μB per formula unit.", "The remaining notes are on the crystal's structure and ground state.", "The magnetic order is undecided, since the lowest states are too close to rank with confidence."]}, "run_times": {"this_property": ["r²SCAN relaxation in a fixed cell, 5 runs (12 atoms, 576 k-points, spin-polarised): from 24 s (1 step) to 64 s (4 steps) on 16 vCPUs (AMD EPYC), summing to 3.3 min."]}}